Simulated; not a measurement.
{"formula": "Cs2Sr3Cl8", "space_group": "C2/m", "property": "electric field gradients and quadrupole couplings", "method": {"name": "r²SCAN+rVV10", "program": "dft", "known_error": "In our tests on 74 crystals, 83 quadrupole couplings of various elements lay typically 10% from the measured ones, and within 25% four times in five, though small ones can be far off."}, "notes": ["The gradients are for atoms at rest. Vzz is the tensor's principal value of largest size. A coupling is the size of eQVzz/h, for the isotope's tabulated quadrupole moment Q (Stone, IAEA, INDC(NDS)-0833, 2021). A site's number counts its element's sites in the structure's order.", "The remaining notes are on the crystal's structure and ground state.", "The gap of a halide in r²SCAN+rVV10 is typically 25 to 35% too narrow, by our tests."], "caution": "Some of these results are doubtful; see the notes after them.", "structure": {"cell": {"a": 16.26, "b": 8.8, "c": 7.478, "beta": 109.51}, "sites": [["Cs", "4i", 0.2731, 0, 0.8355], ["Sr", "2a", 0, 0, 0], ["Sr", "4h", 0, 0.2586, 0.5], ["Cl", "4i", 0.0963, 0, 0.4068], ["Cl", "4i", 0.3877, 0, 0.5282], ["Cl", "8j", 0.1035, 0.2212, 0.8921]], "relaxed_in": "r²SCAN+rVV10", "starting_structure": "a calculated one from the Alexandria database"}, "values": {"sites": {"Cs": {"Vzz_1e21_V_per_m2": -3.7, "asymmetry": 0.3, "isotope": "133Cs", "quadrupole_coupling_size_MHz": 0.307, "highest_NQR_line_MHz": 0.065}, "Sr1": {"Vzz_1e21_V_per_m2": 3.77, "asymmetry": 0.95, "isotope": "87Sr", "quadrupole_coupling_size_MHz": 27.8, "highest_NQR_line_MHz": 4.28}, "Sr2": {"Vzz_1e21_V_per_m2": 3.07, "asymmetry": 0.02, "isotope": "87Sr", "quadrupole_coupling_size_MHz": 22.6, "highest_NQR_line_MHz": 3.77}, "Cl1": {"Vzz_1e21_V_per_m2": -1.42, "asymmetry": 0.6, "Vzz_axis": "at 71° to its shortest bond (to Sr)", "isotope": "35Cl", "quadrupole_coupling_size_MHz": 2.81, "highest_NQR_line_MHz": 1.49}, "Cl2": {"Vzz_1e21_V_per_m2": -1.9, "asymmetry": 0.75, "Vzz_axis": "at 88° to its shortest bond (to Sr)", "isotope": "35Cl", "quadrupole_coupling_size_MHz": 3.75, "highest_NQR_line_MHz": 2.04}, "Cl3": {"Vzz_1e21_V_per_m2": -1.66, "asymmetry": 0.5, "Vzz_axis": "at 77° to its shortest bond (to Sr)", "isotope": "35Cl", "quadrupole_coupling_size_MHz": 3.27, "highest_NQR_line_MHz": 1.7}}}, "ground_state": {"method": "r²SCAN+rVV10", "program": "dft", "energy_above_hull_meV_per_atom": 80, "magnetic_order": "none"}, "notes_on_the_results": {"notes": ["By Löwdin's projections, Cl1's p orbital along the axis of Vzz holds 1.85 electrons, and the two across it 1.83 each on average; Cl2's p orbital along the axis of Vzz holds 1.87 electrons, and the two across it 1.83 each on average; Cl3's p orbital along the axis of Vzz holds 1.85 electrons, and the two across it 1.83 each on average. These counts move charge from anions to cations, so they compare only between sites with like neighbours, and to about 0.03 electron. In our tests an imbalance of under 0.2 electron followed the gradient poorly.", "Where the asymmetry is near 1, Vzz's sign and axis say little."]}, "run_times": {"this_property": ["r²SCAN+rVV10 single point with electric field gradients (13 atoms, 84 k-points): 15 s on 16 vCPUs (Intel Xeon).", "r²SCAN+rVV10 single point (13 atoms, 84 k-points): 19 s on 16 vCPUs (Intel Xeon).", "Together these used 9.1 vCPU-minutes."]}}